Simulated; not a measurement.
{"what": "Modifying a surface, as before an etch: added H, on bare InP(110)", "coverage": "4 H atoms in the cell, which is 2.7 per nm², or 2/3 for each (1×1) cell of the unreconstructed face", "series": "The coverage changes, through 2, 4, 6, 8, 12, 16, 18 and 24 in the cell.", "method": "Plane-wave PAW DFT in our DFT code, with a smooth cutoff centred on 570 eV, a Γ-centred 3×3 mesh, a dipole correction, and Gaussian smearing of 0.02 eV, extrapolated to zero. Slabs and gases were relaxed in r²SCAN+rVV10. RPBE, rev-vdW-DF2 and HSE06 are single points on the r²SCAN+rVV10 structures and lattice, and of those only rev-vdW-DF2 has dispersion. The cell keeps the untreated lattice, so a modified layer can be strained. Energies have no zero-point, thermal or spin–orbit terms, and none is a barrier. Each slab's energy had a search for lower electronic states, spin-polarised ones included (a lighter one in HSE06). Each gas is the lowest of a few shapes, in each functional's own lowest spin, which needn't be the measured ground state.", "starting_surface": "In₃₀P₃₀, over 147.0 Å². The slab was cut from the bulk crystal, with 5 atomic layers and a bare, relaxed back. The lowest 2 are held.", "search": "Basin hopping with short anneals, on the learned potentials PET-MAD-XS and PET-MAD-S (1.6), which have no spin, tried 4,719 structures, with the added atoms on the surface, in its bonds and beneath it. The lowest structures on like materials and with other added elements were also tried here, first on a learned potential. The surface's own atoms could move, but none was added or lost. A structure didn't count if a molecule had come off (but for a hydride that hydrogen bonds hold), if two like added atoms had bonded, if one lay among the held atoms, or if it stood over 6 Å above the starting top. DFT calculated 16 of them and relaxed 14, with PET-MAD-S choosing the optimiser's steps. The lowest in this cell needn't be the real surface's form, nor one that it can reach.", "known_errors": "This kind's check against measurements passed for structures, and missed for energies and levels. In r²SCAN+rVV10, 25 bond lengths of adatoms on metals, Si and Ge were off by a mean 1.3% (0.03 Å), and the commonest site was right in all 30 layers, though for I on Ni(100) the lowest structure was a rebuilt one, and not the measured overlayer. It overbound H, O, Cl and I on metals by a mean 12% of the bond to the free atom (0.41 eV in 14 cases, against a mark of 8%), and by 28% in the four with a halogen. On those 14, rev-vdW-DF2 erred by 12% and RPBE by 5%. They take the lowest calculated coverage, which can be below the measured one. In r²SCAN+rVV10, eight changes of a work function, ionisation energy or electron affinity were off by a mean 38% (0.51 eV, against a mark of 25%), and 11 of 12 measured signs were right. The largest error was 87% (2.6 eV), for O on diamond, where the search found a rebuilt layer that the real surface needn't have. No binding energy was checked on a semiconductor. Against nine measured enthalpies of reactions among main-group gases, the bare electronic energies were off by a mean 2% (0.16 eV) in r²SCAN+rVV10, 8% in RPBE, 5% in rev-vdW-DF2 and 2% in HSE06. Against four of tungsten's fluorides, which also lack spin–orbit coupling, r²SCAN+rVV10 overbound by a mean 7% (0.9 eV). Removal energies haven't been checked against measurements, and aren't etch rates. They can jump by several eV between coverages, with how well the hole heals. Of about 1,600 whose remaining atoms another calculation also reached, a fifth were over 10% lower with the rest in its lowest known form. RPBE's removal energies can be far below the others'. In one test each on Si, TiN and HfO₂, relaxing the slabs in RPBE at its own volume raised them by 1, 5 and 19% (up to 0.65 eV), which closed under a fifth of that difference. A second search, twice as hard and from another seed, ended over 0.05 eV a cell above or below the first in 3 of 78 plain overlayers, and in 33 of 76 rebuilt layers. Those 33 differed by a median 3% of the mean reaction energy (0.04 eV), and four by over 10%. On the same structures and one k-point, VASP differed from our DFT code by a mean 0.7% in both 173 reaction energies (0.01 eV) and 100 removal energies (0.03 eV).", "lowest_structure_in_r²SCAN+rVV10": "The added atoms lie on the surface, and break none of its back bonds.", "reaction_energies_eV (negative is downhill)": [{"reaction": "1/2 H₂(g) → H(surface)", "mean_from_the_starting_surface": {"r²SCAN+rVV10": -0.18, "RPBE": -0.03, "rev-vdW-DF2": -0.11, "HSE06": -0.17}, "methods_on_its_sign": "too near zero to tell", "mean_from_2_to_4_in_the_cell": {"r²SCAN+rVV10": -0.2, "RPBE": 0.06, "rev-vdW-DF2": 0.0, "HSE06": -0.18}}, {"reaction": "H(g) → H(surface)", "mean_from_the_starting_surface": {"r²SCAN+rVV10": -2.51, "RPBE": -2.32, "rev-vdW-DF2": -2.54, "HSE06": -2.43}, "methods_on_its_sign": "they agree"}], "taking_off_an_atom": {"about": "The energy to take one atom of the surface into the gas, alone or with ligands from within 5 Å. PET-MAD-S ranked up to 12 unlike atoms that have enough within that reach, mostly with only their own and the nearest others, and DFT relaxed what the easiest of those left behind. That had no further search, so each value is an upper bound on its reaction's energy in this cell. A lone atom was taken from a modified site. Bonds and moves are net changes, since a like atom can drop into the hole. Only these products were tried.", "from_this_surface": [{"leaves_as": "InH(g)", "its_unpaired_electrons_in_r²SCAN+rVV10": 0, "energy_eV": {"r²SCAN+rVV10": 4.06, "RPBE": 2.74, "rev-vdW-DF2": 3.29, "HSE06": 3.72}, "methods_on_the_sign": "they agree", "bonds_cut": {"In–P": 3}, "net_bonds_gained_by_the_rest": {"P–P": 1}, "its_ligands": "It had 1 of its 1 ligand already.", "atoms_tried": 10, "largest_move_of_the_rest_Å": 1.69, "with_the_rest_in_its_lowest_known_form": {"about": "Another calculation reached a lower structure of the remaining atoms, by taking InCl₃ off the surface with added HCl (3 in the cell). Getting there from this one may take several hops, which weren't calculated.", "energy_eV": {"r²SCAN+rVV10": 3.05, "RPBE": 1.9, "rev-vdW-DF2": 2.43, "HSE06": 2.65}}}, {"leaves_as": "InH₃(g)", "its_unpaired_electrons_in_r²SCAN+rVV10": 0, "energy_eV": {"r²SCAN+rVV10": 3.95, "RPBE": 2.69, "rev-vdW-DF2": 3.23, "HSE06": 3.69}, "methods_on_the_sign": "they agree", "bonds_cut": {"In–P": 3, "In–H": 1, "P–H": 1}, "net_bonds_gained_by_the_rest": {"In–In": 1, "P–P": 2, "In–P": -1}, "its_ligands": "It had 1 of its 3 ligands, and took 2 from other atoms.", "atoms_tried": 4, "largest_move_of_the_rest_Å": 2.06}, {"leaves_as": "PH₃(g)", "its_unpaired_electrons_in_r²SCAN+rVV10": 0, "energy_eV": {"r²SCAN+rVV10": 1.48, "RPBE": 0.36, "rev-vdW-DF2": 0.91, "HSE06": 1.16}, "methods_on_the_sign": "they agree", "bonds_cut": {"In–P": 3, "In–H": 2}, "net_bonds_gained_by_the_rest": {"In–In": 1}, "its_ligands": "It had 1 of its 3 ligands, and took 2 from other atoms.", "atoms_tried": 3, "largest_move_of_the_rest_Å": 1.24}], "from_the_starting_surface": [{"leaves_as": "In(g)", "its_unpaired_electrons_in_r²SCAN+rVV10": 1, "energy_eV": {"r²SCAN+rVV10": 5.54, "RPBE": 4.17, "rev-vdW-DF2": 4.62, "HSE06": 5.3}, "methods_on_the_sign": "they agree", "bonds_cut": {"In–P": 3}, "net_bonds_gained_by_the_rest": {"P–P": 2, "In–P": -2}, "atoms_tried": 2, "largest_move_of_the_rest_Å": 1.55, "with_the_rest_in_its_lowest_known_form": {"about": "Another calculation reached a lower structure of the remaining atoms, by taking InO off the surface with added O (1 in the cell). Getting there from this one may take several hops, which weren't calculated.", "energy_eV": {"r²SCAN+rVV10": 5.02, "RPBE": 3.9, "rev-vdW-DF2": 4.41, "HSE06": 4.75}}}]}, "the_modified_layer": {"about": "All in r²SCAN+rVV10, as means over each group. For the surface's own atoms, two numbers are the values before and after the modification. Bonds are judged by distance. A back bond joins two of the starting surface's atoms, other than H and terminal groups, and counts as broken once it's 25% longer or another atom has gone into it. ICOHP (more negative for a stronger covalent bond, and not a bond energy) and the bond order ICOBI come from our DFT code's own, still provisional projection, and compare only between bonds of the same elements. Bader's charges are left out where their basins are in doubt. Löwdin's depend on the projection, and show only trends.", "added_atoms": [{"atoms": "2 H, bonded to 1 In", "height_over_those_Å": 1.43, "Bader_charge_e": -0.32, "Löwdin_charge_e": -0.11, "H–In": {"length_Å": 1.724, "ICOHP_eV": -5.1, "ICOBI": 0.9}}, {"atoms": "2 H, bonded to 1 P", "height_over_those_Å": 1.12, "Bader_charge_e": -0.49, "Löwdin_charge_e": 0.06, "H–P": {"length_Å": 1.417, "ICOHP_eV": -6.4, "ICOBI": 0.96}}], "lowest_and_highest_added_atom_over_the_starting_top_Å": [0.74, 1.39], "mean_distance_to_the_nearest_like_added_atom_Å": {"H": 3.92}, "the_surface's_atoms": [{"atoms": "2 In, bonded to 1 H of the added atoms", "rise_Å": 0.56, "Bader_charge_e": [0.87, 1.0], "change_of_Löwdin_charge_e": -0.1, "back_bonds_an_atom": {"before": 3.0, "kept": 3.0}, "kept_back_bonds": {"to": "P", "length_Å": [2.512, 2.58], "ICOHP_eV": [-4.89, -4.16], "ICOBI": [0.911, 0.758]}}, {"atoms": "2 P, bonded to 1 H of the added atoms", "rise_Å": -0.36, "Bader_charge_e": [-0.82, -0.17], "change_of_Löwdin_charge_e": 0.18, "back_bonds_an_atom": {"before": 3.0, "kept": 3.0}, "kept_back_bonds": {"to": "In", "length_Å": [2.528, 2.574], "ICOHP_eV": [-4.8, -4.27], "ICOBI": [0.915, 0.761]}}], "broken_back_bonds_in_the_cell": 0}, "levels_eV": {"about": "The edges are the highest filled and lowest empty levels on the mesh, from the vacuum over the top face. The whole slab's are often states of its untreated back, so the upper half's take only levels with a third or more of their weight above about the starting slab's middle, and can jump by 1 eV or more as a level crosses that share. They are a thin slab's, which may be surface states, and aren't the bulk's ionisation energy or electron affinity.", "edges": {"r²SCAN+rVV10": {"before": {"whole_slab": [-5.41, -4.01], "upper_half": [-5.41, -4.01]}, "after": {"whole_slab": [-5.35, -3.84], "upper_half": [-5.35, -3.84]}}, "HSE06": {"before": {"whole_slab": [-5.6, -3.83], "upper_half": [-5.6, -3.83]}, "after": {"whole_slab": [-5.55, -3.67], "upper_half": [-5.55, -3.67]}}}, "rise_of_the_vacuum_level_over_the_held_atoms'_potential": {"r²SCAN+rVV10": -0.08, "RPBE": -0.05, "rev-vdW-DF2": -0.06, "HSE06": -0.06}}, "other_structures": {"others_that_r²SCAN+rVV10_relaxed_to_within_0.01_to_0.2_eV_a_cell": 6, "some_with_other_sites_or_bonds (which needn't be the next lowest)": [{"r²SCAN+rVV10_energy_above_this_one_eV_a_cell": 0.05, "added_atoms": "4 H bonded to 1 P. Broken bonds of the surface's own: 0."}, {"r²SCAN+rVV10_energy_above_this_one_eV_a_cell": 0.23, "added_atoms": "3 H bonded to 1 P; 1 H bonded to 1 In. Broken bonds of the surface's own: 1. New ones: 1."}]}, "structure": {"about": "Relaxed in r²SCAN+rVV10, in Cartesian Å, and without its 36 deepest atoms.", "cell": [[12.486, 0.0, 0.0], [0.0, 11.772, 0.0], [0.0, 0.0, 28.0]], "added": ["H 4.12 10.75 12.17", "H 8.34 10.71 12.07", "H 6.24 2.21 11.56", "H 1.96 2.21 11.52"], "others": ["P 10.37 1.69 10.83", "P 6.25 7.56 10.79", "P 2.07 7.54 10.78", "P 10.41 7.55 10.76", "In 4.21 11.62 10.69", "In 8.48 11.74 10.69", "P 6.28 1.35 10.44", "P 2.11 1.36 10.40", "In 12.28 0.33 10.13", "In 8.32 6.32 10.13", "In 4.17 6.35 10.12", "In 12.48 6.31 10.09", "In 10.37 2.87 8.57", "In 2.11 8.81 8.54", "In 6.27 8.84 8.54", "In 10.35 8.81 8.52", "P 8.33 10.35 8.51", "P 4.18 10.31 8.50", "P 8.32 4.40 8.48", "P 4.18 4.43 8.48", "P 12.45 4.38 8.47", "P 12.47 10.26 8.45", "In 6.24 2.94 8.45", "In 2.09 3.00 8.40"]}, "beyond_DFT": {"method": "The RPA is exact exchange and the random-phase approximation's correlation on PBEsol's orbitals, in our DFT code, as single points without spin on the r²SCAN+rVV10 structures, and rSE adds renormalised single excitations. The slabs have one shifted k-point, or 2×2 where that needed a large correction, and 10 Å or more of vacuum, and the response a cutoff of 200 eV, with our DFT code's own corrections for the mesh and that cutoff. A 2×2 mesh moved three such energies by at most 2%, and six with large corrections by 1 to 22% (about 0.02 eV at most). 400 eV moved three on Si(100) by about 1%. These values haven't been checked against measurements.", "k_mesh": "1×1", "reaction": "1/2 H₂(g) → H(surface)", "mean_from_the_starting_surface_eV": {"RPA": -0.08, "RPA+rSE": -0.11}}, "run_times": ["r²SCAN+rVV10 relaxation of the starting surface in our DFT code, with other functionals' single points (60 atoms): 1,436 s on 16 vCPUs (AMD EPYC 9755).", "r²SCAN+rVV10 relaxations of a gas in our DFT code, with other functionals' single points, 6 runs (1 to 4 atoms): 29 to 690 s each on 8 vCPUs (AMD EPYC, Intel Xeon).", "relaxations with the treatment undone, on the learned potential PET-MAD-S (1.6): 39 s on 16 vCPUs (Intel Xeon).", "r²SCAN+rVV10 relaxations of the surfaces that products leave behind, in our DFT code, with other functionals' single points (59 atoms): 3,367 s on 16 vCPUs (AMD EPYC).", "HSE06 single points in our DFT code, from r²SCAN+rVV10's states (59 atoms): 3,872 s on 32 vCPUs (AMD EPYC 9755).", "basin hopping on the learned potentials PET-MAD-XS and PET-MAD-S (1.6), 2 runs (64 atoms): 554 to 723 s each on 16 vCPUs (AMD EPYC).", "r²SCAN+rVV10 relaxations of a coverage's candidates in our DFT code, with other functionals' single points (64 atoms): 6,548 s on 16 vCPUs (Intel Xeon).", "relaxations with a learned potential, and not DFT, 3 runs (64 atoms): 1 s each on one shared H100.", "r²SCAN+rVV10 relaxations of the surfaces that products leave behind, in our DFT code, with other functionals' single points (60 atoms): 2,317 s on 32 vCPUs (Intel Xeon).", "HSE06 single points in our DFT code, from r²SCAN+rVV10's states (64 atoms): 154 s on one H100.", "a look for atoms to remove, on the learned potential PET-MAD-S (1.6): 62 s on 32 vCPUs (AMD EPYC 9755).", "the RPA on PBEsol's orbitals, in our DFT code, 3 runs (2 to 64 atoms): 11 to 61 s each on one H100."]}